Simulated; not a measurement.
{"formula": "Li4PtRuO6", "space_group": "C2", "property": "Mössbauer parameters", "of": {"nucleus": "99Ru"}, "method": {"name": "r²SCAN", "program": "dft", "known_error": "In our tests its isomer shifts missed 11 measured ones by 0.06 mm/s on average, of a range of 1.9."}, "notes": ["The parameters are for atoms at rest. Velocities are for the γ ray of 89.4 keV. The coupling is eQVzz, for the excited level's tabulated quadrupole moment Q of +231 mb (Stone, IAEA, INDC(NDS)-0833, 2021).", "The hyperfine field rests on the calculated magnetic order, leaves out its orbital and dipolar parts, which can be as large, and isn't given as a value. In our tests on two oxides, with parallel spins, it was 0.9 and 2.9 times the measured one.", "The isomer shift is against Ru metal, from the density at the nucleus by a straight line that is fitted to the measured shifts of 11 sites. Four of those are complex ions, which we calculated in salts of our own choice. We haven't compared this nucleus's calculated couplings with measured ones.", "Spin–orbit coupling is left out, which can move the gradients at and beside Pt. In our tests it moved some heavy elements' by next to nothing, and Bi's in Bi₂Se₃ by over half.", "The gradients are those of the magnetic state, whose order, uneven filling of the orbitals or slight distortion can give a site a gradient or an asymmetry that the structure's symmetry forbids.", "The gradient at Ru depends on how its open d shell is filled, which spin–orbit coupling, left out here, can change. In our tests on four salts of Fe with nearly degenerate d orbitals, the splittings were mostly 1.6 to 3 times too large.", "The remaining notes are on the crystal's structure and ground state.", "The magnetic orders were compared without spin–orbit coupling, which is strong on Ru, and can change which is lowest.", "r²SCAN can choose the wrong magnetic order, or give one to a crystal that really has none."], "caution": "The crystal's structure or ground state is in some doubt; see the notes after the results.", "structure": {"cell": {"a": 5.178, "b": 8.81, "c": 5.112, "beta": 110.05}, "sites": [["Li", "2a", 0, 0, 0], ["Li", "2a", 0, 0.3188, 0], ["Li", "2a", 0, 0.6594, 0], ["Li", "2b", 0, 0.1573, 0.5], ["Pt", "2b", 0, 0.8242, 0.5], ["Ru", "2b", 0, 0.4924, 0.5], ["O", "4c", 0.2363, 0.6566, 0.7418], ["O", "4c", 0.2495, 0.4868, 0.2675], ["O", "4c", 0.2497, 0.8347, 0.2688]], "relaxed_in": "r²SCAN", "starting_structure": "a calculated one from the Open Quantum Materials Database"}, "values": {"sites": {"Ru": {"isomer_shift_mm_per_s": -0.26, "quadrupole_coupling_mm_per_s": 1.64, "Vzz_1e21_V_per_m2": 21.2, "asymmetry": 0.17, "Vzz_axis": "at 45° to its shortest bond (to O)", "contact_hyperfine_field_T": null}}}, "ground_state": {"method": "r²SCAN", "program": "dft", "energy_above_hull_meV_per_atom": 42, "magnetic_order": "antiferromagnetic", "kind_of_order_is_decided_in_this_method": false}, "notes_on_the_results": {"notes": ["At Ru the calculation gives a contact hyperfine field of size 35.5 T.", "By Löwdin's projections, Ru's d orbitals hold 6.24 electrons, and dxy + dx²−y² − (dxz + dyz)/2 − dz² is +0.60, with z along the axis of Vzz. These counts move charge from anions to cations, so they compare only between sites with like neighbours, and to about 0.03 electron. A positive imbalance makes Vzz more positive, but uneven p orbitals, which aren't counted, often outweigh it.", "The remaining notes are on the crystal's structure and ground state.", "The magnetic order is undecided, since the lowest states are too close to rank with confidence.", "The gap depends on the order: in r²SCAN and on the same k-points, another state, with a net moment of 2.0 μB per formula unit, has a gap that is 0.11 eV narrower.", "Without a U, the gap in r²SCAN of a compound with moments on an open d shell can be several times too narrow."]}, "run_times": {"this_property": ["r²SCAN single point with electric field gradients (24 atoms, 196 k-points, spin-polarised): 54 s on 16 vCPUs (Intel Xeon).", "r²SCAN single point (24 atoms, 196 k-points, spin-polarised): 70 s on 16 vCPUs (Intel Xeon).", "Together these used 33 vCPU-minutes."]}}